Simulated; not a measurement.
{"formula": "TlPaBr6", "space_group": "R-3", "property": "orbital make-up of the electronic states", "method": {"name": "r²SCAN+rVV10, with Löwdin's projections of the states", "program": "our DFT code", "known_error": "In our tests on 61 crystals, our DFT code and VASP agreed within 0.05 eV on a centre and 1 point on a share nine times in ten, but another choice of orbitals often changes a share by 10 to 60% of itself, and typically moves a centre by 0.1 eV, or by 0.3 for an early metal's d and 0.7 for a metal's p."}, "notes": ["Our DFT code projects the states on free atoms' orbitals, made orthogonal by Löwdin's method, and our own script averages over energy, so counts and shares are approximate.", "A shell's centre is the mean energy of the middle 80% of its filled states, over all its element's atoms, and its marks are the means around their 10% and 90% points. Its count includes its share of the bonds, so a formally empty shell has one too.", "Energies are from the valence-band top, and states are counted down to −12 eV, or −17 for Tl 6s, Tl 6p, Pa 6d and Br 4p. A shell may have gaps between its marks, so its centre is a mean and needn't be a level. Weight in a distant band can pull a mark far out, and the centre too.", "In reality the 5f states of Pa are much changed by spin–orbit coupling and by correlation, which are left out, so their figures are only a rough guide.", "The shares of the highest filled and the lowest empty state are means over any states that are degenerate with them. Those within 0.3 eV can differ, since a flatter band nearby can outweigh that state.", "The rest of the states lies in shells that aren't named, such as most elements' outer s, or in no orbital, as between the atoms. Most metals' empty p shells aren't projected on, so their neighbours' counts and shares take in part of that weight.", "The d shell of Pa is wide enough to take in part of the neighbours' states, so its weight in the filled states can be too high.", "These states are calculated without spin–orbit coupling, which would split Br 4p and Tl 6p.", "The remaining notes are on the crystal's structure and ground state.", "Few compounds of Pa have been made, so a missing competing phase is likelier than usual.", "Where empty 5f levels set the gap, that in r²SCAN+rVV10 can be far narrower than a hybrid functional's, and we haven't tested it against measurement.", "With spin–orbit coupling a gap in r²SCAN+rVV10 is usually too narrow, so it needn't be nearer the real one than the gap without."], "structure": {"cell": {"a": 7.151, "c": 19.772}, "sites": [["Tl", "3a", 0, 0, 0], ["Pa", "3b", 0, 0, 0.5], ["Br", "18f", -0.0015, 0.3867, 0.0885]], "relaxed_in": "r²SCAN+rVV10", "starting_structure": "a calculated one from the Alexandria database"}, "values": {"filled_shells": {"Tl 6s": {"electrons_per_atom": 2.0, "centre_eV": -3.25, "lower_mark_eV": -4.4, "upper_mark_eV": -0.2}, "Tl 6p": {"electrons_per_atom": 0.8, "centre_eV": null, "lower_mark_eV": null, "upper_mark_eV": -1.1}, "Pa 6d": {"electrons_per_atom": 2.6, "centre_eV": null, "lower_mark_eV": null, "upper_mark_eV": -1.6}, "Pa 5f": {"electrons_per_atom": 1.6, "centre_eV": -1.21, "lower_mark_eV": -1.8, "upper_mark_eV": -0.6}, "Br 4p": {"electrons_per_atom": 5.2, "centre_eV": -1.56, "lower_mark_eV": -2.8, "upper_mark_eV": -0.5}}, "shares_within_0.3_eV_of_the_valence_band_top_percent": {"Br 4p": 75, "Tl 6s": 18, "Pa 5f": 5, "Pa 6d": 1, "the rest": 1}, "shares_within_0.3_eV_of_the_conduction_band_bottom_percent": {"Pa 5f": 93, "Br 4p": 5, "Tl 6p": 1, "the rest": 1}, "shares_of_the_highest_filled_state_percent": {"Br 4p": 75, "Tl 6s": 21, "Pa 5f": 1, "the rest": 4}, "shares_of_the_lowest_empty_state_percent": {"Pa 5f": 99}}, "ground_state": {"method": "r²SCAN+rVV10", "program": "our DFT code", "energy_above_hull_meV_per_atom": 0, "magnetic_order": "none"}, "notes_on_the_results": {"notes": ["Part of Tl 6p lies far down, among the s bands, which pull its lower mark down to −13.7 eV, and can pull its centre too, which comes out at −4.05 eV, so neither is given as a value.", "Part of Pa 6d lies far down, among the s bands, which pull its lower mark down to −13.9 eV, and can pull its centre too, which comes out at −4.07 eV, so neither is given as a value."]}, "run_times": {"this_property": ["Our DFT code, r²SCAN+rVV10 single point with density of states (8 atoms, 5×5×5 k-mesh, 10×10×10 k-mesh for the density of states): 35 s on 16 vCPUs (Intel Xeon)."]}}